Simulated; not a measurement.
{"series": "Layers of Mo*, on the faces of conductors", "what_changes": "the face", "about": "These values are gathered from the members' own records, and the series may have further members that aren't given here. A pair of members is compared in the methods that have both. The methods disagree on it if two put it in opposite orders, each by more than any stated margin, and it's otherwise too close to tell if one is within that margin. Signs are counted likewise. A percentage is null where the mean size is within the margin. Agreement between methods doesn't show that they're right.", "quantities": [{"quantity": "the rise in the mean energy of a copy from a lone one to 5 a nm², with the layer's energy taken as linear between the calculated counts, in eV", "methods_and_checks": ["Plane-wave PAW DFT. rev-vdW-DF2 made the structures and vibrations, from starts that learned potentials proposed, and r²SCAN+rVV10, optB88-vdW and RPBE are single points on those structures. optB88-vdW is close kin to rev-vdW-DF2, so their agreement shows little. RPBE has no dispersion, so it binds large fragments too weakly, to the slab and to each other. A star marks what is adsorbed. Energies are electronic, with no zero-point energy unless they say so. PET-MAD ran with D3 dispersion. Each layer is the lowest that was found with every copy whole and touching the slab, and with no atom of the slab over about 1.8 Å from its site. It has to repeat with the cell, so an order that doesn't fit is missed. Copies may not come within bonding distance, of about 1.25 single bonds, except by metal, Si or B atoms, or as bare P. Nothing here tests a layer against breaking up, or against a compound of the film. Against the 7 densest layers seen in vacuum on Ru and Rh, the mean absolute error was 0.10 of a layer (17% of the mean size) in rev-vdW-DF2, 0.14 (23%) in r²SCAN+rVV10, 0.10 (17%) in optB88-vdW and 0.08 (14%) in RPBE. Ours end where one more molecule binds by under 30 kT, partly at assumed temperatures, and Cl's and Br's were 56% and 31% too dense in rev-vdW-DF2, though slow sticking may limit the measured ones. Against 2 measured falls of binding with coverage on Ru, the mean absolute error was 0.18 eV (41% of the mean size) in rev-vdW-DF2, 0.15 (34%) in r²SCAN+rVV10, 0.18 (40%) in optB88-vdW and 0.07 (16%) in RPBE. So rev-vdW-DF2 met our pass mark (20% in the layers, and 0.2 eV and 50% in the falls). No measured case was of a large ligand, or on Mo or a compound."], "members": [{"member": "Mo(110)", "rev-vdW-DF2": -0.49, "r²SCAN+rVV10": -0.5, "optB88-vdW": -0.44, "RPBE": -0.42}, {"member": "Mo(111)", "rev-vdW-DF2": -0.18, "r²SCAN+rVV10": -0.2, "optB88-vdW": -0.18, "RPBE": -0.16}, {"member": "Mo(321)", "rev-vdW-DF2": -0.53, "r²SCAN+rVV10": -0.59, "optB88-vdW": -0.5, "RPBE": -0.5}, {"member": "Mo₃Si(110)", "rev-vdW-DF2": -0.5, "r²SCAN+rVV10": -0.54, "optB88-vdW": -0.47, "RPBE": -0.46}, {"member": "Mo₅Si₃(110)", "rev-vdW-DF2": -0.64, "r²SCAN+rVV10": -0.58, "optB88-vdW": -0.63, "RPBE": -0.53}, {"member": "hexagonal MoSi₂(10-11)", "note": "It includes a rebuilding of the face, and so isn't only the copies' effect on each other.", "rev-vdW-DF2": -0.28, "r²SCAN+rVV10": -0.24, "optB88-vdW": -0.26, "RPBE": -0.19}, {"member": "tetragonal MoSi₂(110)", "rev-vdW-DF2": -0.7, "r²SCAN+rVV10": -0.75, "optB88-vdW": -0.65, "RPBE": -0.69}, {"member": "tetragonal MoSi₂(112)", "note": "Its own record lists doubts.", "rev-vdW-DF2": -0.14, "r²SCAN+rVV10": -0.12, "optB88-vdW": -0.14, "RPBE": -0.09}, {"member": "β-Mo₂N(001)", "note": "Its own record lists doubts.", "rev-vdW-DF2": -0.88, "r²SCAN+rVV10": -1.01, "optB88-vdW": -0.84, "RPBE": -0.93}], "agreement": {"margin": 0.03, "all methods but RPBE": {"on_each_member's_sign": {"agree": 9, "disagree": 0}, "on_each_pair's_order": {"agree": 32, "disagree": 0, "too_close_to_tell": 4}}, "all methods": {"on_each_member's_sign": {"agree": 9, "disagree": 0}, "on_each_pair's_order": {"agree": 31, "disagree": 0, "too_close_to_tell": 5}}, "r²SCAN+rVV10 against rev-vdW-DF2": {"on_each_member's_sign": {"agree": 9, "disagree": 0}, "on_each_pair's_order": {"agree": 33, "disagree": 0, "too_close_to_tell": 3}, "mean_difference": -0.0211, "mean_absolute_difference_as_percent_of_the_mean_size": 9.9, "mean_absolute_difference_in_changes_between_members_as_percent_of_their_mean_size": 23.3}, "optB88-vdW against rev-vdW-DF2": {"on_each_member's_sign": {"agree": 9, "disagree": 0}, "on_each_pair's_order": {"agree": 33, "disagree": 0, "too_close_to_tell": 3}, "mean_difference": 0.0256, "mean_absolute_difference_as_percent_of_the_mean_size": 5.3, "mean_absolute_difference_in_changes_between_members_as_percent_of_their_mean_size": 8.0}, "RPBE against rev-vdW-DF2": {"on_each_member's_sign": {"agree": 9, "disagree": 0}, "on_each_pair's_order": {"agree": 32, "disagree": 0, "too_close_to_tell": 4}, "mean_difference": 0.0411, "mean_absolute_difference_as_percent_of_the_mean_size": 10.8, "mean_absolute_difference_in_changes_between_members_as_percent_of_their_mean_size": 18.9}}}]}